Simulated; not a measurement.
{"formula": "Lu2Mo3O12", "space_group": "Pbcn", "property": "infrared spectrum", "method": {"name": "r²SCAN, from the harmonic vibrations at Γ and the Born charges", "program": "dft", "known_error": "In our tests of r²SCAN on 200 measured infrared and Raman lines of 41 crystals, half of the frequencies were within 1.6% and nine in ten within 7%, soft ones worst, but no intensity was compared with a measurement."}, "notes": ["By symmetry, the optical modes are 25Ag + 26B1g + 25B2g + 26B3g, seen in Raman spectra alone; 25B1u + 24B2u + 25B3u, seen in infrared spectra alone; and 25Au, seen in neither.", "Only a few kinds of bond are examined in naming a mode's motion, so it may also stretch others.", "The lines are at their harmonic, transverse frequencies. Stability away from Γ wasn't calculated. Intensities are areas, averaged over directions and for a mole of the formula as it's written. A relative one has the largest as 100, and is null where symmetry forbids the line. Brackets give the direction of the field that is absorbed. Only the main shares of the kinetic energy are given.", "The remaining notes are on the crystal's structure and ground state.", "In a wide-gap oxide of Ti, V, Nb, Ta, Mo or W, the gap in r²SCAN is typically 0 to 15% below the measured edge of absorption, by our tests."], "caution": "Some of these results are doubtful; see the notes after them.", "structure": {"cell": {"a": 13.753, "b": 9.877, "c": 9.982}, "sites": [["Lu", "8d", 0.1183, 0.2492, 0.0338], ["Mo", "4c", 0, 0.974, 0.25], ["Mo", "8d", 0.1439, 0.3939, 0.383], ["O", "8d", 0.0312, 0.3221, 0.4268], ["O", "8d", 0.0602, 0.1286, 0.8682], ["O", "8d", 0.0858, 0.0778, 0.1684], ["O", "8d", 0.1399, 0.4298, 0.9102], ["O", "8d", 0.1668, 0.3616, 0.2122], ["O", "8d", 0.2364, 0.3216, 0.4826]], "relaxed_in": "r²SCAN", "starting_structure": "a calculated one from the Materials Project"}, "values": {"infrared_active_lines": 74, "strongest_line_cm-1": 835, "its_intensity_km_per_mol": 4324, "total_intensity_km_per_mol": 15440, "highest_polar_longitudinal_frequency_cm-1": 996, "lines": [{"frequency_cm-1": 29, "symmetry": "B1g", "relative_intensity": null, "raman_active": true, "kinetic_energy": "O 80%, Mo 16%", "motion": "turns MoO₄ groups"}, {"frequency_cm-1": 34, "symmetry": "B3g", "relative_intensity": null, "raman_active": true, "kinetic_energy": "O 37%, Lu 36%, Mo 26%"}, {"frequency_cm-1": 38, "symmetry": "Au", "relative_intensity": null, "raman_active": false, "kinetic_energy": "Lu 50%, Mo 26%, O 24%"}, {"frequency_cm-1": 38, "symmetry": "B3u (∥ a)", "relative_intensity": 0, "raman_active": false, "kinetic_energy": "Lu 52%, Mo 28%, O 20%"}, {"frequency_cm-1": 43, "symmetry": "Ag", "relative_intensity": null, "raman_active": true, "kinetic_energy": "O 55%, Mo 30%, Lu 15%"}, {"frequency_cm-1": 44, "symmetry": "Au", "relative_intensity": null, "raman_active": false, "kinetic_energy": "Lu 49%, Mo 26%, O 25%"}, {"frequency_cm-1": 45, "symmetry": "B1g", "relative_intensity": null, "raman_active": true, "kinetic_energy": "O 49%, Lu 26%, Mo 25%"}, {"frequency_cm-1": 45, "symmetry": "B3g", "relative_intensity": null, "raman_active": true, "kinetic_energy": "O 76%", "motion": "turns MoO₄ groups"}, {"frequency_cm-1": 48, "symmetry": "B1u (∥ c)", "relative_intensity": 0, "raman_active": false, "kinetic_energy": "Mo 40%, Lu 30%, O 30%", "motion": "shifts MoO₄ groups"}, {"frequency_cm-1": 52, "symmetry": "B2g", "relative_intensity": null, "raman_active": true, "kinetic_energy": "O 55%, Mo 31%"}, {"frequency_cm-1": 54, "symmetry": "B1g", "relative_intensity": null, "raman_active": true, "kinetic_energy": "O 82%", "motion": "turns MoO₄ groups"}, {"frequency_cm-1": 54, "symmetry": "B1u (∥ c)", "relative_intensity": 0, "raman_active": false, "kinetic_energy": "O 40%, Mo 34%, Lu 27%", "motion": "shifts MoO₄ groups"}, {"frequency_cm-1": 55, "symmetry": "B3g", "relative_intensity": null, "raman_active": true, "kinetic_energy": "Lu 53%, O 33%"}, {"frequency_cm-1": 56, "symmetry": "B2g", "relative_intensity": null, "raman_active": true, "kinetic_energy": "O 45%, Lu 42%"}, {"frequency_cm-1": 60, "symmetry": "Ag", "relative_intensity": null, "raman_active": true, "kinetic_energy": "Lu 61%, O 28%"}, {"frequency_cm-1": 64, "symmetry": "B3g", "relative_intensity": null, "raman_active": true, "kinetic_energy": "O 67%, Mo 31%"}, {"frequency_cm-1": 65, "symmetry": "B1g", "relative_intensity": null, "raman_active": true, "kinetic_energy": "Mo 35%, Lu 33%, O 32%"}, {"frequency_cm-1": 67, "symmetry": "B2u (∥ b)", "relative_intensity": 0, "raman_active": false, "kinetic_energy": "O 57%, Mo 25%, Lu 17%"}, {"frequency_cm-1": 68, "symmetry": "Ag", "relative_intensity": null, "raman_active": true, "kinetic_energy": "Lu 53%, O 25%, Mo 22%"}, {"frequency_cm-1": 71, "symmetry": "B3u (∥ a)", "relative_intensity": 0, "raman_active": false, "kinetic_energy": "O 65%, Mo 26%"}, {"frequency_cm-1": 71, "symmetry": "B2g", "relative_intensity": null, "raman_active": true, "kinetic_energy": "O 74%, Lu 16%", "motion": "turns MoO₄ groups"}, {"frequency_cm-1": 73, "symmetry": "B1u (∥ c)", "relative_intensity": 0, "raman_active": false, "kinetic_energy": "O 63%, Mo 35%", "motion": "shifts MoO₄ groups"}, {"frequency_cm-1": 75, "symmetry": "B3u (∥ a)", "relative_intensity": 0, "raman_active": false, "kinetic_energy": "O 50%, Mo 49%", "motion": "shifts MoO₄ groups"}, {"frequency_cm-1": 78, "symmetry": "B1g", "relative_intensity": null, "raman_active": true, "kinetic_energy": "Lu 38%, Mo 34%, O 28%"}, {"frequency_cm-1": 79, "symmetry": "Ag", "relative_intensity": null, "raman_active": true, "kinetic_energy": "O 73%, Mo 26%"}, {"frequency_cm-1": 79, "symmetry": "B3g", "relative_intensity": null, "raman_active": true, "kinetic_energy": "O 35%, Mo 33%, Lu 32%"}, {"frequency_cm-1": 80, "symmetry": "B3u (∥ a)", "relative_intensity": 0, "raman_active": false, "kinetic_energy": "O 76%, Lu 16%", "motion": "turns MoO₄ groups"}, {"frequency_cm-1": 80, "symmetry": "Au", "relative_intensity": null, "raman_active": false, "kinetic_energy": "O 70%, Mo 19%", "motion": "turns MoO₄ groups"}, {"frequency_cm-1": 81, "symmetry": "B2u (∥ b)", "relative_intensity": 0, "raman_active": false, "kinetic_energy": "O 72%, Mo 27%", "motion": "turns MoO₄ groups"}, {"frequency_cm-1": 83, "symmetry": "B2g", "relative_intensity": null, "raman_active": true, "kinetic_energy": "O 53%, Mo 39%", "motion": "shifts MoO₄ groups"}, {"frequency_cm-1": 88, "symmetry": "B3g", "relative_intensity": null, "raman_active": true, "kinetic_energy": "O 47%, Mo 43%", "motion": "shifts MoO₄ groups"}, {"frequency_cm-1": 88, "symmetry": "B3u (∥ a)", "relative_intensity": 0, "raman_active": false, "kinetic_energy": "O 45%, Mo 33%, Lu 22%"}, {"frequency_cm-1": 91, "symmetry": "B2u (∥ b)", "relative_intensity": 0, "raman_active": false, "kinetic_energy": "O 38%, Lu 37%, Mo 25%"}, {"frequency_cm-1": 91, "symmetry": "B1g", "relative_intensity": null, "raman_active": true, "kinetic_energy": "O 63%, Mo 24%"}, {"frequency_cm-1": 92, "symmetry": "Au", "relative_intensity": null, "raman_active": false, "kinetic_energy": "O 35%, Lu 34%, Mo 31%"}, {"frequency_cm-1": 94, "symmetry": "B2g", "relative_intensity": null, "raman_active": true, "kinetic_energy": "O 65%, Mo 30%"}, {"frequency_cm-1": 95, "symmetry": "Ag", "relative_intensity": null, "raman_active": true, "kinetic_energy": "O 56%, Mo 41%", "motion": "shifts MoO₄ groups"}, {"frequency_cm-1": 96, "symmetry": "Au", "relative_intensity": null, "raman_active": false, "kinetic_energy": "O 68%, Mo 27%"}, {"frequency_cm-1": 101, "symmetry": "Ag", "relative_intensity": null, "raman_active": true, "kinetic_energy": "O 59%, Lu 24%, Mo 17%"}, {"frequency_cm-1": 112, "symmetry": "B2u (∥ b)", "relative_intensity": 1, "raman_active": false, "kinetic_energy": "O 67%, Lu 25%", "motion": "turns MoO₄ groups"}, {"frequency_cm-1": 113, "symmetry": "B1g", "relative_intensity": null, "raman_active": true, "kinetic_energy": "O 65%, Mo 25%"}, {"frequency_cm-1": 113, "symmetry": "B1u (∥ c)", "relative_intensity": 0, "raman_active": false, "kinetic_energy": "O 75%", "motion": "turns MoO₄ groups"}, {"frequency_cm-1": 115, "symmetry": "B3g", "relative_intensity": null, "raman_active": true, "kinetic_energy": "O 78%", "motion": "turns MoO₄ groups"}, {"frequency_cm-1": 116, "symmetry": "B2g", "relative_intensity": null, "raman_active": true, "kinetic_energy": "O 81%", "motion": "turns MoO₄ groups"}, {"frequency_cm-1": 118, "symmetry": "Au", "relative_intensity": null, "raman_active": false, "kinetic_energy": "O 77%, Mo 18%", "motion": "turns MoO₄ groups"}, {"frequency_cm-1": 131, "symmetry": "B3g", "relative_intensity": null, "raman_active": true, "kinetic_energy": "O 64%, Mo 19%, Lu 17%"}, {"frequency_cm-1": 132, "symmetry": "B1u (∥ c)", "relative_intensity": 0, "raman_active": false, "kinetic_energy": "O 57%, Lu 35%"}, {"frequency_cm-1": 136, "symmetry": "B3u (∥ a)", "relative_intensity": 1, "raman_active": false, "kinetic_energy": "O 74%, Lu 16%", "motion": "turns MoO₄ groups"}, {"frequency_cm-1": 136, "symmetry": "B1u (∥ c)", "relative_intensity": 0, "raman_active": false, "kinetic_energy": "O 62%, Mo 27%"}, {"frequency_cm-1": 136, "symmetry": "B3g", "relative_intensity": null, "raman_active": true, "kinetic_energy": "O 68%, Mo 18%", "motion": "turns MoO₄ groups"}, {"frequency_cm-1": 139, "symmetry": "B1g", "relative_intensity": null, "raman_active": true, "kinetic_energy": "Lu 69%, O 22%"}, {"frequency_cm-1": 140, "symmetry": "Ag", "relative_intensity": null, "raman_active": true, "kinetic_energy": "O 89%", "motion": "turns MoO₄ groups"}, {"frequency_cm-1": 140, "symmetry": "B2g", "relative_intensity": null, "raman_active": true, "kinetic_energy": "Lu 81%, O 16%"}, {"frequency_cm-1": 140, "symmetry": "B1u (∥ c)", "relative_intensity": 2, "raman_active": false, "kinetic_energy": "O 83%", "motion": "turns MoO₄ groups"}, {"frequency_cm-1": 142, "symmetry": "Au", "relative_intensity": null, "raman_active": false, "kinetic_energy": "O 70%, Lu 18%", "motion": "turns MoO₄ groups"}, {"frequency_cm-1": 143, "symmetry": "B3u (∥ a)", "relative_intensity": 0, "raman_active": false, "kinetic_energy": "O 73%", "motion": "turns MoO₄ groups"}, {"frequency_cm-1": 147, "symmetry": "B2u (∥ b)", "relative_intensity": 0, "raman_active": false, "kinetic_energy": "Lu 41%, O 40%, Mo 19%"}, {"frequency_cm-1": 148, "symmetry": "B1u (∥ c)", "relative_intensity": 0, "raman_active": false, "kinetic_energy": "O 56%, Lu 31%"}, {"frequency_cm-1": 150, "symmetry": "B3u (∥ a)", "relative_intensity": 0, "raman_active": false, "kinetic_energy": "O 57%, Lu 25%, Mo 18%"}, {"frequency_cm-1": 150, "symmetry": "B1g", "relative_intensity": null, "raman_active": true, "kinetic_energy": "O 56%, Mo 41%", "motion": "shifts MoO₄ groups"}, {"frequency_cm-1": 155, "symmetry": "B2u (∥ b)", "relative_intensity": 3, "raman_active": false, "kinetic_energy": "O 66%, Lu 24%", "motion": "turns MoO₄ groups"}, {"frequency_cm-1": 156, "symmetry": "B3g", "relative_intensity": null, "raman_active": true, "kinetic_energy": "O 48%, Lu 44%"}, {"frequency_cm-1": 159, "symmetry": "Ag", "relative_intensity": null, "raman_active": true, "kinetic_energy": "Lu 67%, O 27%"}, {"frequency_cm-1": 159, "symmetry": "B3u (∥ a)", "relative_intensity": 1, "raman_active": false, "kinetic_energy": "O 57%, Lu 36%"}, {"frequency_cm-1": 163, "symmetry": "B2g", "relative_intensity": null, "raman_active": true, "kinetic_energy": "Lu 71%, O 18%"}, {"frequency_cm-1": 163, "symmetry": "B2u (∥ b)", "relative_intensity": 0, "raman_active": false, "kinetic_energy": "Lu 56%, O 28%, Mo 15%"}, {"frequency_cm-1": 165, "symmetry": "Au", "relative_intensity": null, "raman_active": false, "kinetic_energy": "Lu 54%, O 36%"}, {"frequency_cm-1": 174, "symmetry": "B1g", "relative_intensity": null, "raman_active": true, "kinetic_energy": "Lu 49%, O 41%"}, {"frequency_cm-1": 177, "symmetry": "B1u (∥ c)", "relative_intensity": 0, "raman_active": false, "kinetic_energy": "Lu 59%, O 27%"}, {"frequency_cm-1": 186, "symmetry": "B2u (∥ b)", "relative_intensity": 2, "raman_active": false, "kinetic_energy": "O 52%, Mo 29%, Lu 19%"}, {"frequency_cm-1": 188, "symmetry": "B1u (∥ c)", "relative_intensity": 4, "raman_active": false, "kinetic_energy": "O 51%, Mo 34%, Lu 15%", "motion": "shifts MoO₄ groups"}, {"frequency_cm-1": 190, "symmetry": "B2g", "relative_intensity": null, "raman_active": true, "kinetic_energy": "O 45%, Mo 41%", "motion": "shifts MoO₄ groups"}, {"frequency_cm-1": 190, "symmetry": "Ag", "relative_intensity": null, "raman_active": true, "kinetic_energy": "O 58%, Mo 28%"}, {"frequency_cm-1": 192, "symmetry": "B3u (∥ a)", "relative_intensity": 2, "raman_active": false, "kinetic_energy": "O 53%, Mo 30%, Lu 17%"}, {"frequency_cm-1": 193, "symmetry": "B1g", "relative_intensity": null, "raman_active": true, "kinetic_energy": "O 77%, Mo 16%", "motion": "turns MoO₄ groups"}, {"frequency_cm-1": 196, "symmetry": "B3g", "relative_intensity": null, "raman_active": true, "kinetic_energy": "O 46%, Lu 34%, Mo 20%"}, {"frequency_cm-1": 197, "symmetry": "Au", "relative_intensity": null, "raman_active": false, "kinetic_energy": "O 39%, Lu 37%, Mo 23%"}, {"frequency_cm-1": 198, "symmetry": "B2g", "relative_intensity": null, "raman_active": true, "kinetic_energy": "O 60%, Mo 31%"}, {"frequency_cm-1": 199, "symmetry": "Ag", "relative_intensity": null, "raman_active": true, "kinetic_energy": "O 42%, Lu 34%, Mo 24%"}, {"frequency_cm-1": 200, "symmetry": "Au", "relative_intensity": null, "raman_active": false, "kinetic_energy": "O 60%, Mo 24%, Lu 16%"}, {"frequency_cm-1": 200, "symmetry": "B3u (∥ a)", "relative_intensity": 7, "raman_active": false, "kinetic_energy": "O 53%, Lu 27%, Mo 20%"}, {"frequency_cm-1": 203, "symmetry": "B2u (∥ b)", "relative_intensity": 2, "raman_active": false, "kinetic_energy": "O 65%, Mo 20%"}, {"frequency_cm-1": 207, "symmetry": "B1u (∥ c)", "relative_intensity": 0, "raman_active": false, "kinetic_energy": "O 80%, Mo 19%", "motion": "turns MoO₄ groups"}, {"frequency_cm-1": 207, "symmetry": "B1g", "relative_intensity": null, "raman_active": true, "kinetic_energy": "O 66%, Mo 33%"}, {"frequency_cm-1": 212, "symmetry": "B3g", "relative_intensity": null, "raman_active": true, "kinetic_energy": "O 53%, Mo 36%", "motion": "shifts MoO₄ groups"}, {"frequency_cm-1": 219, "symmetry": "B1g", "relative_intensity": null, "raman_active": true, "kinetic_energy": "O 52%, Lu 26%, Mo 22%"}, {"frequency_cm-1": 220, "symmetry": "B3g", "relative_intensity": null, "raman_active": true, "kinetic_energy": "O 58%, Mo 24%, Lu 18%"}, {"frequency_cm-1": 220, "symmetry": "Ag", "relative_intensity": null, "raman_active": true, "kinetic_energy": "O 59%, Mo 22%, Lu 19%"}, {"frequency_cm-1": 221, "symmetry": "Au", "relative_intensity": null, "raman_active": false, "kinetic_energy": "O 67%, Mo 20%"}, {"frequency_cm-1": 224, "symmetry": "B2g", "relative_intensity": null, "raman_active": true, "kinetic_energy": "O 57%, Mo 26%, Lu 17%"}, {"frequency_cm-1": 227, "symmetry": "B3u (∥ a)", "relative_intensity": 0, "raman_active": false, "kinetic_energy": "O 70%, Mo 17%"}, {"frequency_cm-1": 227, "symmetry": "B2u (∥ b)", "relative_intensity": 4, "raman_active": false, "kinetic_energy": "O 69%, Mo 21%"}, {"frequency_cm-1": 230, "symmetry": "B1u (∥ c)", "relative_intensity": 4, "raman_active": false, "kinetic_energy": "O 70%, Mo 15%", "motion": "turns MoO₄ groups"}, {"frequency_cm-1": 283, "symmetry": "Au", "relative_intensity": null, "raman_active": false, "kinetic_energy": "O 93%", "motion": "bends MoO₄ groups"}, {"frequency_cm-1": 284, "symmetry": "B2u (∥ b)", "relative_intensity": 0, "raman_active": false, "kinetic_energy": "O 95%", "motion": "bends MoO₄ groups"}, {"frequency_cm-1": 291, "symmetry": "B3u (∥ a)", "relative_intensity": 0, "raman_active": false, "kinetic_energy": "O 80%, Mo 20%", "motion": "bends MoO₄ groups"}, {"frequency_cm-1": 292, "symmetry": "B1u (∥ c)", "relative_intensity": 0, "raman_active": false, "kinetic_energy": "O 89%", "motion": "bends MoO₄ groups"}, {"frequency_cm-1": 297, "symmetry": "Ag", "relative_intensity": null, "raman_active": true, "kinetic_energy": "O 82%, Mo 18%", "motion": "bends MoO₄ groups"}, {"frequency_cm-1": 298, "symmetry": "B3g", "relative_intensity": null, "raman_active": true, "kinetic_energy": "O 84%, Mo 15%", "motion": "bends MoO₄ groups"}, {"frequency_cm-1": 299, "symmetry": "B3u (∥ a)", "relative_intensity": 0, "raman_active": false, "kinetic_energy": "O 84%, Mo 15%", "motion": "bends MoO₄ groups"}, {"frequency_cm-1": 300, "symmetry": "Ag", "relative_intensity": null, "raman_active": true, "kinetic_energy": "O 83%, Mo 16%", "motion": "bends MoO₄ groups"}, {"frequency_cm-1": 300, "symmetry": "B1u (∥ c)", "relative_intensity": 0, "raman_active": false, "kinetic_energy": "O 76%, Mo 24%", "motion": "bends MoO₄ groups"}, {"frequency_cm-1": 300, "symmetry": "B2u (∥ b)", "relative_intensity": 0, "raman_active": false, "kinetic_energy": "O 81%, Mo 18%", "motion": "bends MoO₄ groups"}, {"frequency_cm-1": 301, "symmetry": "B1g", "relative_intensity": null, "raman_active": true, "kinetic_energy": "O 77%, Mo 23%", "motion": "bends MoO₄ groups"}, {"frequency_cm-1": 301, "symmetry": "Au", "relative_intensity": null, "raman_active": false, "kinetic_energy": "O 86%", "motion": "bends MoO₄ groups"}, {"frequency_cm-1": 302, "symmetry": "B2g", "relative_intensity": null, "raman_active": true, "kinetic_energy": "O 81%, Mo 18%", "motion": "bends MoO₄ groups"}, {"frequency_cm-1": 305, "symmetry": "B1u (∥ c)", "relative_intensity": 0, "raman_active": false, "kinetic_energy": "O 92%", "motion": "bends MoO₄ groups"}, {"frequency_cm-1": 310, "symmetry": "B3u (∥ a)", "relative_intensity": 0, "raman_active": false, "kinetic_energy": "O 90%", "motion": "bends MoO₄ groups"}, {"frequency_cm-1": 311, "symmetry": "Au", "relative_intensity": null, "raman_active": false, "kinetic_energy": "O 86%", "motion": "bends MoO₄ groups"}, {"frequency_cm-1": 311, "symmetry": "B3g", "relative_intensity": null, "raman_active": true, "kinetic_energy": "O 78%, Mo 21%", "motion": "bends MoO₄ groups"}, {"frequency_cm-1": 312, "symmetry": "B2u (∥ b)", "relative_intensity": 0, "raman_active": false, "kinetic_energy": "O 92%", "motion": "bends MoO₄ groups"}, {"frequency_cm-1": 312, "symmetry": "Ag", "relative_intensity": null, "raman_active": true, "kinetic_energy": "O 97%", "motion": "bends MoO₄ groups"}, {"frequency_cm-1": 313, "symmetry": "B1u (∥ c)", "relative_intensity": 0, "raman_active": false, "kinetic_energy": "O 77%, Mo 22%", "motion": "bends MoO₄ groups"}, {"frequency_cm-1": 313, "symmetry": "B2g", "relative_intensity": null, "raman_active": true, "kinetic_energy": "O 92%", "motion": "bends MoO₄ groups"}, {"frequency_cm-1": 316, "symmetry": "B1g", "relative_intensity": null, "raman_active": true, "kinetic_energy": "O 83%, Mo 15%", "motion": "bends MoO₄ groups"}, {"frequency_cm-1": 317, "symmetry": "Au", "relative_intensity": null, "raman_active": false, "kinetic_energy": "O 92%", "motion": "bends MoO₄ groups"}, {"frequency_cm-1": 318, "symmetry": "B2g", "relative_intensity": null, "raman_active": true, "kinetic_energy": "O 94%", "motion": "bends MoO₄ groups"}, {"frequency_cm-1": 319, "symmetry": "B3u (∥ a)", "relative_intensity": 0, "raman_active": false, "kinetic_energy": "O 81%, Mo 18%", "motion": "bends MoO₄ groups"}, {"frequency_cm-1": 319, "symmetry": "B2u (∥ b)", "relative_intensity": 0, "raman_active": false, "kinetic_energy": "O 82%, Mo 17%", "motion": "bends MoO₄ groups"}, {"frequency_cm-1": 319, "symmetry": "B3g", "relative_intensity": null, "raman_active": true, "kinetic_energy": "O 83%, Mo 16%", "motion": "bends MoO₄ groups"}, {"frequency_cm-1": 319, "symmetry": "Ag", "relative_intensity": null, "raman_active": true, "kinetic_energy": "O 92%", "motion": "bends MoO₄ groups"}, {"frequency_cm-1": 321, "symmetry": "B3g", "relative_intensity": null, "raman_active": true, "kinetic_energy": "O 83%, Mo 15%", "motion": "bends MoO₄ groups"}, {"frequency_cm-1": 322, "symmetry": "B1g", "relative_intensity": null, "raman_active": true, "kinetic_energy": "O 82%, Mo 18%", "motion": "bends MoO₄ groups"}, {"frequency_cm-1": 324, "symmetry": "B2g", "relative_intensity": null, "raman_active": true, "kinetic_energy": "O 98%", "motion": "bends MoO₄ groups"}, {"frequency_cm-1": 325, "symmetry": "Au", "relative_intensity": null, "raman_active": false, "kinetic_energy": "O 81%, Mo 17%", "motion": "bends MoO₄ groups"}, {"frequency_cm-1": 325, "symmetry": "B2g", "relative_intensity": null, "raman_active": true, "kinetic_energy": "O 84%", "motion": "bends MoO₄ groups"}, {"frequency_cm-1": 326, "symmetry": "B1g", "relative_intensity": null, "raman_active": true, "kinetic_energy": "O 81%, Mo 16%", "motion": "bends MoO₄ groups"}, {"frequency_cm-1": 327, "symmetry": "Ag", "relative_intensity": null, "raman_active": true, "kinetic_energy": "O 89%", "motion": "bends MoO₄ groups"}, {"frequency_cm-1": 328, "symmetry": "B1g", "relative_intensity": null, "raman_active": true, "kinetic_energy": "O 98%", "motion": "bends MoO₄ groups"}, {"frequency_cm-1": 329, "symmetry": "B2u (∥ b)", "relative_intensity": 1, "raman_active": false, "kinetic_energy": "O 90%", "motion": "bends MoO₄ groups"}, {"frequency_cm-1": 332, "symmetry": "B3g", "relative_intensity": null, "raman_active": true, "kinetic_energy": "O 97%", "motion": "bends MoO₄ groups"}, {"frequency_cm-1": 333, "symmetry": "B1u (∥ c)", "relative_intensity": 0, "raman_active": false, "kinetic_energy": "O 84%", "motion": "bends MoO₄ groups"}, {"frequency_cm-1": 334, "symmetry": "Au", "relative_intensity": null, "raman_active": false, "kinetic_energy": "O 94%", "motion": "bends MoO₄ groups"}, {"frequency_cm-1": 335, "symmetry": "B2u (∥ b)", "relative_intensity": 0, "raman_active": false, "kinetic_energy": "O 85%", "motion": "bends MoO₄ groups"}, {"frequency_cm-1": 336, "symmetry": "B3u (∥ a)", "relative_intensity": 0, "raman_active": false, "kinetic_energy": "O 88%", "motion": "bends MoO₄ groups"}, {"frequency_cm-1": 341, "symmetry": "Ag", "relative_intensity": null, "raman_active": true, "kinetic_energy": "O 95%", "motion": "bends MoO₄ groups"}, {"frequency_cm-1": 342, "symmetry": "B2g", "relative_intensity": null, "raman_active": true, "kinetic_energy": "O 90%", "motion": "bends MoO₄ groups"}, {"frequency_cm-1": 346, "symmetry": "Ag", "relative_intensity": null, "raman_active": true, "kinetic_energy": "O 89%", "motion": "bends MoO₄ groups"}, {"frequency_cm-1": 347, "symmetry": "B2g", "relative_intensity": null, "raman_active": true, "kinetic_energy": "O 89%", "motion": "bends MoO₄ groups"}, {"frequency_cm-1": 348, "symmetry": "B2u (∥ b)", "relative_intensity": 0, "raman_active": false, "kinetic_energy": "O 88%", "motion": "bends MoO₄ groups"}, {"frequency_cm-1": 351, "symmetry": "Au", "relative_intensity": null, "raman_active": false, "kinetic_energy": "O 92%", "motion": "bends MoO₄ groups"}, {"frequency_cm-1": 355, "symmetry": "B1g", "relative_intensity": null, "raman_active": true, "kinetic_energy": "O 78%, Mo 20%", "motion": "bends MoO₄ groups"}, {"frequency_cm-1": 360, "symmetry": "B1u (∥ c)", "relative_intensity": 0, "raman_active": false, "kinetic_energy": "O 80%, Mo 18%", "motion": "bends MoO₄ groups"}, {"frequency_cm-1": 361, "symmetry": "B3g", "relative_intensity": null, "raman_active": true, "kinetic_energy": "O 81%, Mo 19%", "motion": "bends MoO₄ groups"}, {"frequency_cm-1": 365, "symmetry": "Ag", "relative_intensity": null, "raman_active": true, "kinetic_energy": "O 83%, Mo 16%", "motion": "bends MoO₄ groups"}, {"frequency_cm-1": 368, "symmetry": "B3u (∥ a)", "relative_intensity": 0, "raman_active": false, "kinetic_energy": "O 80%, Mo 19%", "motion": "bends MoO₄ groups"}, {"frequency_cm-1": 373, "symmetry": "B1g", "relative_intensity": null, "raman_active": true, "kinetic_energy": "O 84%, Mo 16%", "motion": "bends MoO₄ groups"}, {"frequency_cm-1": 373, "symmetry": "B2u (∥ b)", "relative_intensity": 0, "raman_active": false, "kinetic_energy": "O 84%", "motion": "bends MoO₄ groups"}, {"frequency_cm-1": 375, "symmetry": "B2g", "relative_intensity": null, "raman_active": true, "kinetic_energy": "O 79%, Mo 17%", "motion": "bends MoO₄ groups"}, {"frequency_cm-1": 378, "symmetry": "Au", "relative_intensity": null, "raman_active": false, "kinetic_energy": "O 80%, Mo 19%", "motion": "bends MoO₄ groups"}, {"frequency_cm-1": 380, "symmetry": "B3u (∥ a)", "relative_intensity": 3, "raman_active": false, "kinetic_energy": "O 75%, Mo 24%", "motion": "bends MoO₄ groups"}, {"frequency_cm-1": 380, "symmetry": "B3g", "relative_intensity": null, "raman_active": true, "kinetic_energy": "O 81%, Mo 17%", "motion": "bends MoO₄ groups"}, {"frequency_cm-1": 382, "symmetry": "B1u (∥ c)", "relative_intensity": 0, "raman_active": false, "kinetic_energy": "O 78%, Mo 21%", "motion": "bends MoO₄ groups"}, {"frequency_cm-1": 831, "symmetry": "B1u (∥ c)", "relative_intensity": 66, "raman_active": false, "kinetic_energy": "O 80%, Mo 20%", "motion": "stretches Mo–O antisymmetrically"}, {"frequency_cm-1": 833, "symmetry": "B3g", "relative_intensity": null, "raman_active": true, "kinetic_energy": "O 80%, Mo 20%", "motion": "stretches Mo–O antisymmetrically"}, {"frequency_cm-1": 834, "symmetry": "Ag", "relative_intensity": null, "raman_active": true, "kinetic_energy": "O 80%, Mo 20%", "motion": "stretches Mo–O antisymmetrically"}, {"frequency_cm-1": 834, "symmetry": "B1g", "relative_intensity": null, "raman_active": true, "kinetic_energy": "O 80%, Mo 20%", "motion": "stretches Mo–O antisymmetrically"}, {"frequency_cm-1": 835, "symmetry": "B2u (∥ b)", "relative_intensity": 100, "raman_active": false, "kinetic_energy": "O 80%, Mo 20%", "motion": "stretches Mo–O antisymmetrically"}, {"frequency_cm-1": 836, "symmetry": "B3u (∥ a)", "relative_intensity": 84, "raman_active": false, "kinetic_energy": "O 80%, Mo 20%", "motion": "stretches Mo–O antisymmetrically"}, {"frequency_cm-1": 836, "symmetry": "B1u (∥ c)", "relative_intensity": 12, "raman_active": false, "kinetic_energy": "O 80%, Mo 20%", "motion": "stretches Mo–O antisymmetrically"}, {"frequency_cm-1": 837, "symmetry": "Ag", "relative_intensity": null, "raman_active": true, "kinetic_energy": "O 80%, Mo 20%", "motion": "stretches Mo–O antisymmetrically"}, {"frequency_cm-1": 837, "symmetry": "B3u (∥ a)", "relative_intensity": 3, "raman_active": false, "kinetic_energy": "O 80%, Mo 20%", "motion": "stretches Mo–O antisymmetrically"}, {"frequency_cm-1": 839, "symmetry": "Au", "relative_intensity": null, "raman_active": false, "kinetic_energy": "O 80%, Mo 20%", "motion": "stretches Mo–O antisymmetrically"}, {"frequency_cm-1": 839, "symmetry": "B3g", "relative_intensity": null, "raman_active": true, "kinetic_energy": "O 80%, Mo 20%", "motion": "stretches Mo–O antisymmetrically"}, {"frequency_cm-1": 839, "symmetry": "B2g", "relative_intensity": null, "raman_active": true, "kinetic_energy": "O 80%, Mo 20%", "motion": "stretches Mo–O antisymmetrically"}, {"frequency_cm-1": 840, "symmetry": "B1g", "relative_intensity": null, "raman_active": true, "kinetic_energy": "O 80%, Mo 20%", "motion": "stretches Mo–O antisymmetrically"}, {"frequency_cm-1": 841, "symmetry": "B1u (∥ c)", "relative_intensity": 24, "raman_active": false, "kinetic_energy": "O 81%, Mo 19%", "motion": "stretches Mo–O antisymmetrically"}, {"frequency_cm-1": 842, "symmetry": "Au", "relative_intensity": null, "raman_active": false, "kinetic_energy": "O 80%, Mo 20%", "motion": "stretches Mo–O antisymmetrically"}, {"frequency_cm-1": 842, "symmetry": "B3u (∥ a)", "relative_intensity": 6, "raman_active": false, "kinetic_energy": "O 81%, Mo 19%", "motion": "stretches Mo–O antisymmetrically"}, {"frequency_cm-1": 843, "symmetry": "Ag", "relative_intensity": null, "raman_active": true, "kinetic_energy": "O 81%, Mo 19%", "motion": "stretches Mo–O antisymmetrically"}, {"frequency_cm-1": 843, "symmetry": "B2g", "relative_intensity": null, "raman_active": true, "kinetic_energy": "O 81%, Mo 19%", "motion": "stretches Mo–O antisymmetrically"}, {"frequency_cm-1": 843, "symmetry": "B3g", "relative_intensity": null, "raman_active": true, "kinetic_energy": "O 81%, Mo 19%", "motion": "stretches Mo–O antisymmetrically"}, {"frequency_cm-1": 843, "symmetry": "B1g", "relative_intensity": null, "raman_active": true, "kinetic_energy": "O 81%, Mo 19%", "motion": "stretches Mo–O antisymmetrically"}, {"frequency_cm-1": 845, "symmetry": "B2u (∥ b)", "relative_intensity": 1, "raman_active": false, "kinetic_energy": "O 81%, Mo 19%", "motion": "stretches Mo–O antisymmetrically"}, {"frequency_cm-1": 845, "symmetry": "B1u (∥ c)", "relative_intensity": 3, "raman_active": false, "kinetic_energy": "O 81%, Mo 19%", "motion": "stretches Mo–O antisymmetrically"}, {"frequency_cm-1": 845, "symmetry": "Au", "relative_intensity": null, "raman_active": false, "kinetic_energy": "O 81%, Mo 19%", "motion": "stretches Mo–O antisymmetrically"}, {"frequency_cm-1": 846, "symmetry": "B2g", "relative_intensity": null, "raman_active": true, "kinetic_energy": "O 80%, Mo 20%", "motion": "stretches Mo–O antisymmetrically"}, {"frequency_cm-1": 847, "symmetry": "B3g", "relative_intensity": null, "raman_active": true, "kinetic_energy": "O 80%, Mo 20%", "motion": "stretches Mo–O antisymmetrically"}, {"frequency_cm-1": 847, "symmetry": "B2u (∥ b)", "relative_intensity": 6, "raman_active": false, "kinetic_energy": "O 80%, Mo 20%", "motion": "stretches Mo–O antisymmetrically"}, {"frequency_cm-1": 849, "symmetry": "B3u (∥ a)", "relative_intensity": 2, "raman_active": false, "kinetic_energy": "O 80%, Mo 20%", "motion": "stretches Mo–O antisymmetrically"}, {"frequency_cm-1": 849, "symmetry": "Ag", "relative_intensity": null, "raman_active": true, "kinetic_energy": "O 80%, Mo 20%", "motion": "stretches Mo–O antisymmetrically"}, {"frequency_cm-1": 850, "symmetry": "B1g", "relative_intensity": null, "raman_active": true, "kinetic_energy": "O 80%, Mo 20%", "motion": "stretches Mo–O antisymmetrically"}, {"frequency_cm-1": 954, "symmetry": "B2g", "relative_intensity": null, "raman_active": true, "kinetic_energy": "O 86%", "motion": "stretches Mo–O antisymmetrically"}, {"frequency_cm-1": 964, "symmetry": "B3g", "relative_intensity": null, "raman_active": true, "kinetic_energy": "O 93%", "motion": "stretches Mo–O"}, {"frequency_cm-1": 969, "symmetry": "B3u (∥ a)", "relative_intensity": 1, "raman_active": false, "kinetic_energy": "O 92%", "motion": "stretches Mo–O"}, {"frequency_cm-1": 970, "symmetry": "Au", "relative_intensity": null, "raman_active": false, "kinetic_energy": "O 95%", "motion": "stretches Mo–O"}, {"frequency_cm-1": 970, "symmetry": "B1g", "relative_intensity": null, "raman_active": true, "kinetic_energy": "O 99%", "motion": "stretches Mo–O symmetrically"}, {"frequency_cm-1": 972, "symmetry": "B2u (∥ b)", "relative_intensity": 0, "raman_active": false, "kinetic_energy": "O 99%", "motion": "stretches Mo–O symmetrically"}, {"frequency_cm-1": 973, "symmetry": "B2g", "relative_intensity": null, "raman_active": true, "kinetic_energy": "O 100%", "motion": "stretches Mo–O symmetrically"}, {"frequency_cm-1": 974, "symmetry": "B1u (∥ c)", "relative_intensity": 0, "raman_active": false, "kinetic_energy": "O 100%", "motion": "stretches Mo–O symmetrically"}, {"frequency_cm-1": 974, "symmetry": "B2u (∥ b)", "relative_intensity": 0, "raman_active": false, "kinetic_energy": "O 99%", "motion": "stretches Mo–O symmetrically"}, {"frequency_cm-1": 974, "symmetry": "Ag", "relative_intensity": null, "raman_active": true, "kinetic_energy": "O 100%", "motion": "stretches Mo–O symmetrically"}, {"frequency_cm-1": 974, "symmetry": "Au", "relative_intensity": null, "raman_active": false, "kinetic_energy": "O 99%", "motion": "stretches Mo–O symmetrically"}, {"frequency_cm-1": 980, "symmetry": "B3u (∥ a)", "relative_intensity": 2, "raman_active": false, "kinetic_energy": "O 93%", "motion": "stretches Mo–O"}, {"frequency_cm-1": 988, "symmetry": "B2g", "relative_intensity": null, "raman_active": true, "kinetic_energy": "O 98%", "motion": "stretches Mo–O"}, {"frequency_cm-1": 989, "symmetry": "Ag", "relative_intensity": null, "raman_active": true, "kinetic_energy": "O 100%", "motion": "stretches Mo–O symmetrically"}, {"frequency_cm-1": 990, "symmetry": "B1g", "relative_intensity": null, "raman_active": true, "kinetic_energy": "O 86%", "motion": "stretches Mo–O antisymmetrically"}, {"frequency_cm-1": 993, "symmetry": "Au", "relative_intensity": null, "raman_active": false, "kinetic_energy": "O 89%", "motion": "stretches Mo–O"}, {"frequency_cm-1": 994, "symmetry": "B3g", "relative_intensity": null, "raman_active": true, "kinetic_energy": "O 91%", "motion": "stretches Mo–O"}, {"frequency_cm-1": 994, "symmetry": "B2u (∥ b)", "relative_intensity": 0, "raman_active": false, "kinetic_energy": "O 87%", "motion": "stretches Mo–O antisymmetrically"}, {"frequency_cm-1": 996, "symmetry": "B1u (∥ c)", "relative_intensity": 0, "raman_active": false, "kinetic_energy": "O 85%, Mo 15%", "motion": "stretches Mo–O antisymmetrically"}]}, "ground_state": {"method": "r²SCAN", "program": "dft", "energy_above_hull_meV_per_atom": 0, "magnetic_order": "none"}, "notes_on_the_results": {"notes": ["The second strongest line, at 836 cm⁻¹, is 84% as strong as the strongest, so a small error could make them change places.", "The Born charges, as means over directions and each element's atoms, are 4.95 for Lu, 4.02 for Mo and −1.83 for O. A line's dipole needn't follow from the mean Born charges, since their principal values run from −4.54 to −0.63 for O."]}, "run_times": {"this_property": ["r²SCAN DFPT Γ-point phonons, permittivity and Born charges with their ground state (68 atoms, 8 k-points, further k-points of its own for the field's response): 8.0 min on 16 vCPUs (AMD EPYC)."]}}